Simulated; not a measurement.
{"material": "amorphous Ge₆₁Al₃₃Ti₆ oxide", "family": "optical oxide films and glasses", "design": {"base": "Ge", "second": "Al", "second_percent": 33, "third": "Ti", "third_percent": 6, "fourth": null, "fourth_percent": 0}, "nominal_atomic_percent": {"Al": 11.64, "Ge": 21.52, "O": 64.73, "Ti": 2.12}, "method": "One cell of this glass, which learned potentials quenched from the melt and DFT then relaxed. One cell's values scatter about the glass's. Springs kept the hot anions from pairing. So fast a quench leaves more disorder than a real glass has, and the composition may really crystallise or unmix. VASP then calculated the cells in r²SCAN+rVV10 at one k-point, without spin. A cell counts as relaxed if no force is over 0.15 eV/Å. A learned potential proposes how the ions follow a strain or a field, and directions in which it slides are pinned. That can leave one cell's modulus a fifth too high. The moduli are Voigt's averages, an upper bound. Neighbours are counted within 1.32 times the cation's usual distance to its three nearest anions, and their means are over the cations. The mean bond length averages each kind of bond's median. The formation energy is from the elements' crystals and molecules, whose runs had their own cutoff and k-meshes, with no correction. The electrons' responses are plain r²SCAN's. The spectrum is of independent electrons on a finer mesh, with the empty bands raised by HSE06's shift. Tauc's line is fitted where α is 30,000 to 200,000 per cm, and no gap is given where it ends well below the cells' lowest transitions. The index is at 633 nm, from ε∞ in a finite field, with that spectrum's dispersion.", "check_against_measurements": {"summary": "Against measurements on dense films and bulk glasses of oxides and oxynitrides, this method's mean error, and its root-mean-square error in a change, were: density 1% low and 5% (45 cases); Young's modulus 18% low and 21% (29 cases); index 1% high and 3% (34 cases); dielectric constant κ 3% low and 37% (76 cases); Tauc gap 13% low and 23% (31 cases, and 1 with no value). Over amorphous materials of all sorts, they were 1% high and 2% for 50 bond lengths, and 1% high and 13% for 53 coordination numbers. No formation energy or thermal conductivity was compared.", "properties": {"density": {"bar": "met", "least_change_taken_as_resolved": "12%"}, "Young's modulus": {"bar": "missed, with an error in a change of 21% (23% among films), against a bar of 11% and 64% for predicting no change", "least_change_taken_as_resolved": "26%"}, "refractive index": {"bar": "missed, with an error in a change of 4.1% among films, against a bar of 3.5% and 19% for predicting no change", "least_change_taken_as_resolved": "7%"}, "dielectric constant κ": {"bar": "missed, with an error in a change of 37% (45% among films), against a bar of 15% and 90% for predicting no change", "least_change_taken_as_resolved": "57%"}, "Tauc gap": {"bar": "missed, with an error in a change of 23%, against a bar of 9% and 39% for predicting no change", "least_change_taken_as_resolved": "26%"}, "mean bond length": {"bar": "missed, with an error in a change of 2.7% among films, against a bar of 2% and 22% for predicting no change", "least_change_taken_as_resolved": "4%"}, "mean coordination number": {"bar": "missed, with an error in a change of 13% (15% among films), against a bar of 10% and 69% for predicting no change", "least_change_taken_as_resolved": "17%"}}}, "atoms_in_the_cell": {"Al": 12, "Ge": 22, "O": 66, "Ti": 2}, "density_g_per_cm3": 3.738, "youngs_modulus_gpa": 79.093, "mean_coordination": 4.333, "mean_bond_length_angstrom": 1.789, "formation_energy_ev_per_atom": -2.234, "bulk_modulus_gpa": 53.478, "shear_modulus_gpa": 31.549, "failures": [], "structure_from_the_learned_potential": {"cubic_cell_side_angstrom": 11.097, "positions_angstrom": {"Al": [[9.178, 9.982, 7.038], [3.906, 4.73, 2.906], [3.8, 5.676, 5.893], [6.703, 9.165, 8.645], [3.217, 10.258, 9.541], [0.469, 6.984, 10.409], [7.125, 0.356, 6.338], [7.008, 3.791, 3.329], [1.644, 0.895, 5.83], [6.62, 6.137, 4.465], [1.576, 3.404, 6.972], [2.883, 8.646, 6.467]], "Ge": [[7.473, 6.162, 8.449], [5.928, 2.632, 10.873], [7.328, 3.546, 6.6], [9.905, 3.554, 2.051], [9.189, 10.266, 3.967], [0.232, 0.704, 8.872], [1.331, 3.008, 3.557], [0.938, 9.141, 8.13], [8.318, 7.572, 10.944], [2.361, 8.705, 1.386], [4.519, 4.074, 8.375], [0.738, 0.075, 3.017], [4.337, 7.594, 3.953], [6.947, 8.802, 2.329], [9.587, 7.493, 5.298], [5.04, 1.729, 2.648], [2.527, 2.296, 9.873], [9.767, 4.3, 8.122], [9.147, 2.211, 10.443], [5.255, 8.92, 11.011], [4.891, 5.574, 0.03], [4.389, 10.772, 4.929]], "O": [[2.12, 4.928, 6.181], [0.888, 10.918, 4.732], [9.976, 7.619, 10.571], [10.079, 0.145, 2.85], [2.798, 3.303, 8.357], [3.758, 9.019, 4.982], [4.031, 2.997, 3.243], [8.77, 10.994, 5.59], [1.442, 7.427, 0.715], [6.651, 7.576, 7.925], [9.23, 8.314, 6.782], [1.113, 8.51, 6.437], [9.111, 5.905, 7.854], [7.616, 6.131, 10.201], [3.415, 6.056, 4.089], [9.482, 3.797, 9.755], [4.424, 5.488, 9.429], [8.221, 6.755, 4.606], [10.949, 6.402, 5.576], [0.959, 1.534, 7.367], [5.996, 4.268, 0.435], [2.73, 3.309, 0.151], [6.031, 7.723, 3.383], [1.327, 9.979, 1.909], [5.879, 9.735, 1.306], [1.192, 10.335, 9.542], [9.723, 2.154, 0.975], [7.352, 8.906, 10.272], [1.249, 5.425, 10.274], [11.053, 4.552, 1.211], [9.032, 3.223, 6.958], [5.122, 2.738, 9.318], [6.639, 2.102, 3.218], [3.26, 0.31, 6.058], [10.671, 3.121, 3.587], [7.166, 4.372, 5.074], [5.427, 7.222, 0.251], [6.767, 4.578, 7.984], [0.815, 1.974, 9.95], [6.646, 1.976, 6.581], [1.686, 2.592, 5.278], [7.599, 10.406, 7.755], [7.433, 1.891, 10.489], [3.394, 0.84, 9.695], [8.388, 4.253, 2.41], [1.601, 1.539, 2.606], [4.616, 4.322, 6.681], [5.258, 6.727, 5.444], [3.628, 5.465, 1.25], [3.02, 6.971, 6.821], [0.339, 4.521, 7.682], [3.408, 9.304, 0.001], [0.781, 7.478, 8.701], [5.067, 1.589, 0.886], [7.598, 10.053, 3.322], [4.386, 0.203, 3.283], [5.11, 9.653, 9.383], [9.64, 0.928, 9.334], [2.823, 9.45, 8.012], [5.766, 5.078, 3.183], [10.078, 8.787, 4.185], [8.115, 7.756, 1.576], [10.742, 10.375, 7.712], [5.902, 10.492, 5.645], [2.034, 4.392, 2.804], [3.601, 8.265, 2.487]], "Ti": [[1.724, 4.756, 0.739], [1.097, 6.354, 6.865]]}}, "structure_relaxed_by_dft": {"cubic_cell_side_angstrom": 11.094, "positions_angstrom": {"Al": [[9.186, 9.99, 7.037], [3.901, 4.747, 2.9], [3.79, 5.664, 5.887], [6.699, 9.171, 8.628], [3.222, 10.243, 9.528], [0.47, 6.965, 10.406], [7.124, 0.354, 6.331], [6.998, 3.802, 3.325], [1.652, 0.897, 5.838], [6.613, 6.152, 4.463], [1.57, 3.397, 6.977], [2.87, 8.624, 6.466]], "Ge": [[7.463, 6.158, 8.447], [5.918, 2.623, 10.881], [7.313, 3.545, 6.587], [9.904, 3.567, 2.053], [9.201, 10.268, 3.963], [0.246, 0.698, 8.886], [1.34, 3.019, 3.561], [0.933, 9.13, 8.13], [8.305, 7.551, 10.946], [2.365, 8.709, 1.372], [4.523, 4.075, 8.366], [0.763, 0.084, 3.005], [4.33, 7.596, 3.957], [6.94, 8.815, 2.328], [9.594, 7.49, 5.304], [5.017, 1.735, 2.655], [2.549, 2.29, 9.869], [9.759, 4.29, 8.123], [9.142, 2.199, 10.454], [5.276, 8.925, 10.993], [4.906, 5.579, 0.031], [4.386, 10.773, 4.947]], "O": [[2.112, 4.918, 6.176], [0.94, 10.903, 4.719], [9.962, 7.576, 10.556], [10.097, 0.161, 2.858], [2.798, 3.312, 8.356], [3.75, 9.02, 4.995], [4.017, 3.014, 3.26], [8.769, 10.992, 5.587], [1.426, 7.437, 0.713], [6.655, 7.578, 7.911], [9.262, 8.32, 6.795], [1.1, 8.478, 6.433], [9.106, 5.9, 7.854], [7.585, 6.108, 10.206], [3.393, 6.059, 4.087], [9.471, 3.786, 9.757], [4.431, 5.496, 9.425], [8.207, 6.773, 4.631], [10.942, 6.372, 5.569], [0.965, 1.538, 7.373], [5.99, 4.257, 0.46], [2.757, 3.304, 0.156], [6.029, 7.74, 3.391], [1.335, 10.01, 1.855], [5.874, 9.754, 1.302], [1.197, 10.314, 9.553], [9.721, 2.15, 0.993], [7.337, 8.889, 10.262], [1.275, 5.414, 10.262], [11.048, 4.56, 1.193], [9.019, 3.218, 6.95], [5.115, 2.738, 9.322], [6.623, 2.114, 3.212], [3.277, 0.345, 6.082], [10.674, 3.136, 3.591], [7.162, 4.387, 5.065], [5.431, 7.229, 0.276], [6.748, 4.571, 7.98], [0.831, 1.971, 9.962], [6.626, 1.973, 6.556], [1.678, 2.592, 5.282], [7.606, 10.41, 7.75], [7.424, 1.879, 10.491], [3.406, 0.828, 9.682], [8.383, 4.265, 2.411], [1.615, 1.558, 2.597], [4.611, 4.304, 6.662], [5.244, 6.723, 5.441], [3.627, 5.472, 1.242], [3.014, 6.953, 6.829], [0.335, 4.513, 7.683], [3.418, 9.281, 11.078], [0.778, 7.462, 8.703], [5.045, 1.578, 0.892], [7.606, 10.071, 3.311], [4.37, 0.205, 3.295], [5.107, 9.655, 9.358], [9.647, 0.914, 9.35], [2.813, 9.446, 7.997], [5.756, 5.093, 3.182], [10.085, 8.781, 4.18], [8.109, 7.757, 1.581], [10.754, 10.383, 7.703], [5.904, 10.472, 5.651], [2.03, 4.408, 2.796], [3.589, 8.275, 2.494]], "Ti": [[1.732, 4.739, 0.734], [1.091, 6.342, 6.861]]}}, "run_times": ["melt and quench on the learned potential PET-MAD-S 1.6 (with VASP's single points, to correct its pressure), 6 runs (102 atoms): 7,479 to 16,207 s each on 4 vCPUs (AMD EPYC).", "r²SCAN+rVV10 relaxation in VASP, 6 runs (102 atoms): 434 to 2,435 s each on 16 vCPUs (AMD EPYC, Intel Xeon).", "r²SCAN response to a field in VASP, 4 runs (102 atoms): 2,244 to 3,577 s each on 16 vCPUs (AMD EPYC).", "r²SCAN response to a field in VASP (again, by damped steps, as the Born charges had missed their sum rule), 2 runs (102 atoms): 2,598 to 3,592 s each on 16 vCPUs (AMD EPYC, Intel Xeon).", "r²SCAN+rVV10 force constants in VASP, 4 runs (102 atoms): 838 to 1,470 s each on 16 vCPUs (AMD EPYC, Intel Xeon).", "r²SCAN+rVV10 elastic constants in VASP, 6 runs (102 atoms): 1,617 to 2,805 s each on 16 vCPUs (AMD EPYC, Intel Xeon).", "HSE06 levels in VASP, 4 runs (102 atoms): 234 to 455 s each on 16 vCPUs (AMD EPYC, Intel Xeon).", "r²SCAN optical spectrum in VASP, 4 runs (102 atoms): 856 to 1,177 s each on 16 vCPUs (AMD EPYC)."]}